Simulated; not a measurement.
{"series": "Substitutional Sn at the Frank partial of interstitial type in diamond-cubic elements", "what_changes": "the host", "about": "These values are gathered from the members' own records, and the series may have further members that aren't given here. A pair of members is compared in the methods that have both. The methods disagree on it if two put it in opposite orders, each by more than any stated margin, and it's otherwise too close to tell if one is within that margin. Signs are counted likewise. A percentage is null where the mean size is within the margin. Agreement between methods doesn't show that they're right.", "quantities": [{"quantity": "the binding energy at the best place found, with the Fermi level at mid-gap unless a note says otherwise, in eV (positive for attraction)", "methods_and_checks": ["Plane-wave PAW DFT, on periodic arrays of dislocations 1 to 4 nm apart. r²SCAN relaxed the structures, and the other methods are single points. This kind of calculation missed its small check against measurements. In Si, r²SCAN binds neutral O 44% and neutral B 90% more strongly than measured, and neutral Au 53% more weakly, though measurements average over sites. A weaker check of sites, mostly against images of nitride alloys, passed with 9 of 10: in eight cases in GaN, AlN and diamond (four from one experiment) r²SCAN puts the solute on the observed side of the core, as its size alone would, and in GaN it picks the dislocation that gathers more Al, but not the one that gathers more Mg. Binding energies in other hosts, and the charge levels, are unchecked."], "members": [{"member": "diamond", "r²SCAN": 6.36, "HSE06": 6.29, "dielectric-dependent r²SCAN hybrid": 6.41}, {"member": "Si", "r²SCAN": 0.68, "HSE06": 0.69, "dielectric-dependent r²SCAN hybrid": 0.69}], "agreement": {"margin": 0.03, "all methods": {"on_each_member's_sign": {"agree": 2, "disagree": 0}, "on_each_pair's_order": {"agree": 1, "disagree": 0}}, "HSE06 against r²SCAN": {"on_each_member's_sign": {"agree": 2, "disagree": 0}, "on_each_pair's_order": {"agree": 1, "disagree": 0}, "mean_difference": -0.03, "mean_absolute_difference_as_percent_of_the_mean_size": 1.1, "mean_absolute_difference_in_changes_between_members_as_percent_of_their_mean_size": 1.4}, "dielectric-dependent r²SCAN hybrid against r²SCAN": {"on_each_member's_sign": {"agree": 2, "disagree": 0}, "on_each_pair's_order": {"agree": 1, "disagree": 0}, "mean_difference": 0.03, "mean_absolute_difference_as_percent_of_the_mean_size": 0.9, "mean_absolute_difference_in_changes_between_members_as_percent_of_their_mean_size": 0.7}}}]}